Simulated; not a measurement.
{"title": "The binding of Ag–B pairs in Cu", "host": {"structure": "face-centred cubic", "space_group": "Fm-3m (225)", "sites_in_the_supercell": 108, "its_shortest_side_Å": 10.7}, "method": "Plane-wave PAW DFT in VASP 6.6.1, at 0 K and with no zero-point energy, in one periodic supercell of the ideal crystal. The learned potential PET-MAD proposed starts, and r²SCAN relaxed them. PBEsol and RPBE are single points on those structures, scaled to each one's own volume, and might themselves prefer others. All three share r²SCAN's corrections for a denser k-mesh and for elastic images. Relaxations were at a fixed lattice, at 420 eV on a 2×2×2 shifted mesh. The pairs' began shaken, and any symmetry that they nearly ended with was then made exact. The guests' values are from final single points at 500 eV, on a 4×4×4 shifted mesh, with Gaussian smearing of 0.2 eV extrapolated to none. The denser mesh is 6×6×6 shifted, with r²SCAN's density held, so VASP warns of its stress and forces, which aren't used. The potential relaxed 33 placings of the pair, and r²SCAN 3 of those: the nearest few, and the potential's lowest. So a lower form, or a bound one further apart, can have been missed. Sites are compared without the correction for images, with a replaced atom going to the bulk. No run with a guest had spin.", "definitions": "A binding energy is the total energy of the two lone guests' cells, less that of the pair's cell and the perfect one, so it's positive where they attract. It's corrected for each cell's elastic energy with its periodic images, by point dipoles in an anisotropic continuum, from r²SCAN's stresses and stiffness in all three methods. Each guest is on the site that r²SCAN found lowest for it alone, of those listed as tried, and may shift in a pair. Only the lowest place of each sort is given, and another, such as a second kind of void, can lie within 0.03 eV. The host lacks only the atoms that the guests replace. No further vacancy, antisite or third guest takes part, and nothing precipitates, though any of those may lie far lower. Spins are collinear, with no spin–orbit coupling. A relaxation volume is that by which the free crystal would swell, and a moment is that in the atom's own sphere. A guest's neighbours are the host's atoms up to 0.35 Å beyond its nearest. A lone guest's offset of under 0.1 Å from its site may only be left from a shaken start.", "lab_check": "Pairs of a substitutional and an interstitial guest missed our mark against measurements. For O with Ti, V and Ta in Nb, r²SCAN binds too weakly by 0.19, 0.14 and 0.24 eV (27, 25 and 80%), so its mean error is 37% of their mean binding, where the mark was 30%. The signs and the order are right. Those measurements (Lauf and Altstetter, Acta Metall. 27, 1979) rest on a model of trapping in alloys of a few per cent. No other host, and no interstitial but O, was checked.", "known_errors": "The cell's size is probably the largest error. Going from 108 to 256 atoms moved r²SCAN's binding energy of the closest pair by 0.004 eV (2%) for Al–Al in Cu and 0.005 (10%) for Cu–Cu in Al, but by 0.08 (48%) for Ti–O in Al, whose greatest fell by 0.06 (60%). So one of under about 0.1 eV may be the cell's, even where the methods agree. Relaxing at the coarser settings can leave 0.02 eV, which is 20% of a weak binding of 0.1 eV. In five cases, denser meshes moved r²SCAN's by up to 0.024 eV (at most 14% of a case's largest), and the other two methods', with the shared correction, by up to 0.04 (at most 42%). In two, a higher cutoff with harder datasets moved them by up to 0.008 eV (5%). Those tests moved a lone guest's relaxation volume by up to 1.3 Å³ (20%). A harder search with the same potential, from another seed, found no lower pair in 6 of 6 cases. All these tests were in Al or Cu, but for one of the self-consistent mesh in Mo. Halving the smearing moves a binding energy by 0.005 eV on average (5% of a weak one), and by up to 0.025. No second code has repeated these values.", "host's_volume_per_atom_Å³": {"r²SCAN": 11.39, "PBEsol": 11.31, "RPBE": 12.41}, "lone_guests_in_r²SCAN": {"Ag": {"site": "in place of Cu", "neighbours_Å": "12 Cu at 2.59", "off_its_site_Å": 0.0, "Bader_charge": -0.17, "relaxation_volume_Å³": 6.6, "principal_elastic_dipoles_eV": [6.7, 6.7, 6.7]}, "B": {"site": "between the sites", "other_sites_tried_eV_above_it": {"in place of Cu": 0.07}, "neighbours_Å": "6 Cu at 1.94", "Bader_charge": -0.25, "relaxation_volume_Å³": 10.2, "principal_elastic_dipoles_eV": [10.4, 10.4, 10.4]}}, "pairs": [{"distance_Å": 2.14, "binding_energy_eV": {"r²SCAN": -0.326, "PBEsol": -0.301, "RPBE": -0.283}, "of_which_the_corrections_eV": {"for_images": 0.032, "to_the_densest_mesh": -0.004}, "r²SCAN": {"shared_neighbours": 4, "change_in_relaxation_volume_Å³": 0.3, "host's_largest_move_Å": 0.32, "Ag": {"neighbours_Å": "4 Cu at 2.55, 4 Cu at 2.61, 4 Cu at 2.74", "off_its_site_Å": 0.13, "Bader_charge": -0.12}, "B": {"neighbours_Å": "1 Cu at 1.88, 4 Cu at 1.96", "Bader_charge": -0.18}}}, {"distance_Å": 2.93, "binding_energy_eV": {"r²SCAN": 0.106, "PBEsol": 0.1, "RPBE": 0.08}, "of_which_the_corrections_eV": {"for_images": 0.026, "to_the_densest_mesh": -0.001}, "r²SCAN": {"shared_neighbours": 3, "change_in_relaxation_volume_Å³": -0.4, "host's_largest_move_Å": 0.24, "Ag": {"neighbours_Å": "12 Cu at 2.61", "off_its_site_Å": 0.04, "Bader_charge": -0.11}, "B": {"neighbours_Å": "3 Cu at 1.94, 3 Cu at 1.97", "Bader_charge": -0.25}}}, {"distance_Å": 4.07, "binding_energy_eV": {"r²SCAN": 0.004, "PBEsol": 0.003, "RPBE": 0.008}, "of_which_the_corrections_eV": {"for_images": 0.025, "to_the_densest_mesh": -0.001}, "r²SCAN": {"shared_neighbours": 1, "change_in_relaxation_volume_Å³": 0.0, "host's_largest_move_Å": 0.2, "Ag": {"neighbours_Å": "1 Cu at 2.55, 1 Cu at 2.57, 4 Cu at 2.58, 1 Cu at 2.59, 3 Cu at 2.60, 2 Cu at 2.62", "off_its_site_Å": 0.03, "Bader_charge": -0.18}, "B": {"neighbours_Å": "1 Cu at 1.93, 1 Cu at 1.94, 4 Cu at 1.95", "Bader_charge": -0.24}}}], "greatest_binding_energy_of_these_eV": {"r²SCAN": 0.106, "PBEsol": 0.1, "RPBE": 0.08}, "the_methods'_agreement": {"the_closest_form": "repels in r²SCAN, PBEsol and RPBE", "each_method's_lowest_form": "attracts in r²SCAN, PBEsol and RPBE", "methods_that_prefer_another_form_than_r²SCAN's_by_over_0.02_eV": "none"}, "pairing_constant": {"about": "The number of pairs over the product of the lone guests' numbers, all three counted per host atom, in a dilute solution at equilibrium. It's summed over the listed forms that bind, each by its number of orientations, and has no vibrational or magnetic entropy, so it's good only to an order of magnitude at best. It's less sure where a lone guest rattles on its site, as F does in Cu, whose 24 orientations could as well count as one. The guests may not move fast enough to reach it.", "log10_at_100_°C": {"r²SCAN": 2.4, "PBEsol": 2.3, "RPBE": 2.1}, "log10_at_400_°C": {"r²SCAN": 1.9, "PBEsol": 1.8, "RPBE": 1.8}}, "atoms_near_r²SCAN's_lowest_pair_Å": "Ag 0.00 0.00 0.00; B 1.69 -1.69 1.69; Cu 1.84 0.24 1.84; Cu 1.84 -1.84 -0.24; Cu -0.24 -1.84 1.84; Cu 1.76 -3.66 1.76; Cu 1.76 -1.76 3.66; Cu 3.66 -1.76 1.76; Cu -1.84 1.84 -0.02; Cu -1.84 0.02 -1.84; Cu -0.02 1.84 -1.84; Cu 1.81 1.89 -0.05; Cu -1.89 0.05 1.81; Cu -0.05 1.89 1.81; Cu 1.81 0.05 -1.89; Cu -1.89 -1.81 -0.05; Cu -0.05 -1.81 -1.89; Cu -0.04 0.04 3.55; Cu 3.55 0.04 -0.04; Cu -0.04 -3.55 -0.04; Cu 3.58 0.05 3.58; Cu -0.05 -3.58 3.58; Cu 3.58 -3.58 -0.05; Cu 3.56 -3.56 3.56", "doubts": ["Some of these results are doubtful; see the notes after them."], "notes_on_the_results": {"doubts": ["For the lone B, a position in place of Cu lies only 0.07 eV higher, so it may be the real one."]}, "run_times": ["a reference's energy against its size, by r²SCAN in VASP (1 atoms): 138 s on 32 vCPUs (AMD EPYC).", "a reference's energy against its size, by PBEsol in VASP (1 atoms): 50 s on 32 vCPUs (AMD EPYC).", "a reference's energy against its size, by RPBE in VASP (1 atoms): 55 s on 32 vCPUs (AMD EPYC).", "a relaxation by r²SCAN at the quick settings, in VASP, 9 runs (108 to 109 atoms): 539 to 4,483 s each on 32 vCPUs (AMD EPYC, Intel Xeon).", "the strained host, for its stiffness, by r²SCAN in VASP, 6 runs (1 atoms): 391 to 592 s each on 32 vCPUs (AMD EPYC).", "tests of the perfect cell for a distortion and a moment, by r²SCAN in VASP (108 atoms): 4,659 s on 32 vCPUs (AMD EPYC).", "a single point by r²SCAN at the final settings, and on a denser mesh with its density held, in VASP, 7 runs (108 to 109 atoms): 1,331 to 16,500 s each on 32 vCPUs (AMD EPYC, Intel Xeon).", "a search with the learned potential PET-MAD, 6 runs: 40 to 178 s each on 8 vCPUs (AMD EPYC, Intel Xeon).", "a single point by PBEsol at the final settings, in VASP, 6 runs (108 to 109 atoms): 366 to 1,472 s each on 32 vCPUs (AMD EPYC, Intel Xeon).", "a single point by RPBE at the final settings, in VASP, 6 runs (108 to 109 atoms): 449 to 2,221 s each on 32 vCPUs (AMD EPYC)."]}